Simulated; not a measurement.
{"material": "amorphous Sc₀.₇Si₀.₃O₁.₄₁N₀.₁₆ on Ge", "family": "amorphous insulators on silicon, germanium and other cubic channels", "design": {"channel": "Ge", "host": "Sc", "guest": "Si", "share": 0.3, "nitrogen": 0.1}, "what": "one periodic stack of amorphous Sc₀.₇Si₀.₃O₁.₄₁N₀.₁₆ and Ge(001), with two interfaces", "formula": "Sc38Ge88N10O90Si16", "method": "A stack is periodic, with two abrupt interfaces on Ge(001), and has no native oxide, interlayer, hydrogen or fixed charge. The insulator has just enough extra anions to take the electrons of the faces' cut bonds. The insulator was melted and quenched between the faces by the learned potential PET-MAD, with every mass set to 25 u, under restraints that keep the channel whole, its back bonds free of anions, the anions apart and the film unpolarised. Then r²SCAN relaxed it for up to about eight steps at one k-point, with the channel's inner planes held, and lined up the two sides by the potentials at their atoms. The insulator's edges are medians over 6 cells of the glass alone, which PET-MAD quenched and r²SCAN relaxed. They are from PBE0 with 1/ε∞ of exact exchange, in one snapshot of PET-MAD's zero-point and 300 K vibrations. The channel's edges are HSE06's at r²SCAN's lattice, with the valence edge raised as spin–orbit coupling raises r²SCAN's. The code is our DFT code, but for the channel's lattice and spin–orbit shift and the glass's ε∞, which are VASP's.", "check_against_measurements": {"summary": "This method failed its check, against internal photoemission from one group on 12 channels and photoemission from seven groups on silicon. Between channels, a change in the insulator's conduction edge over the channel's valence edge was 0.68 eV off (root mean square), where 0.5 was allowed and predicting no change gives 0.70. A change of insulator was 0.69 eV off for electrons, against 0.64, and 0.87 for holes, against 0.92. Without silica, both were about twice as far off as predicting no change. Against internal photoemission, the conduction edges of insulators other than silica lay 0.5 eV too low on silicon, on average, and 0.5 eV too high on germanium. Barriers for holes were 0.7 eV too high on average, and Al₂O₃'s and HfO₂'s on silicon 0.9 to 2.3 eV too high. Nine of the alloy channels weren't compared, SiGe among them. The channel's gap, which the barrier for electrons subtracts, is unchecked, as are the density, the permittivity and the bonds.", "properties": {}}, "caveats": ["The potential feels no long-range field, and it sets where the ions near the interface end up, and so the interface's dipole. Melting eight pairs again in r²SCAN moved their mean barriers by up to 0.7 eV, and the standard errors leave that out.", "A stack has a gap if r²SCAN gives it over 0.3 eV at its one k-point. The others are averaged in, and the mean is unsound if they are the majority.", "By our own rule, a cell is partly crystallised if its cations' strongest Bragg peak is over half a perfect crystal's. Glassy ones have 0.15 to 0.4 of it, and some lie between.", "The hybrid's gaps of these glasses can miss those of real films by about 2 eV either way. Silica's is 9.9 eV against a measured 8.9 (Afanas'ev and Stesmans, 2000)."], "this_stack": {"electron_barrier_ev": 2.067, "hole_barrier_ev": 3.207, "r2scan_gap_at_one_k_point_ev": 0.872}, "mean_of_all_stacks": {"electron_barrier_ev": 2.666, "hole_barrier_ev": 2.61, "percent_with_a_gap": 70.0}, "partly_crystallised": false, "strongest_bragg_peak_of_the_cations": 0.175, "mean_atom_of_the_channel_faces": {"bonds_to_insulator_anions": 1.938, "bonds_to_insulator_cations": 0.188, "bonds_along_the_face": 0.0, "share_with_under_four_bonds": 0.062}, "largest_force_left_ev_angstrom": 0.13, "quench_ps": 14.1, "structure_from_learned_potential": {"lattice_angstrom": [[11.361, 0.0, 0.0], [0.0, 11.361, 0.0], [0.0, 0.0, 32.357]], "sites_fractional": [["Ge", 0.0149, 0.0157, 0.4461], ["Ge", 0.2123, 0.2369, 0.4467], ["Ge", 0.034, 0.5468, 0.4432], ["Ge", 0.2224, 0.7553, 0.4397], ["Ge", 0.5402, 0.0238, 0.4341], ["Ge", 0.745, 0.2491, 0.4457], ["Ge", 0.5167, 0.5358, 0.4405], ["Ge", 0.723, 0.7198, 0.4372], ["Ge", 0.1213, 0.3853, 0.3992], ["Ge", 0.3723, 0.1339, 0.402], ["Ge", 0.1155, 0.886, 0.3948], ["Ge", 0.3709, 0.6401, 0.3977], ["Ge", 0.6261, 0.3857, 0.3994], ["Ge", 0.8791, 0.1332, 0.4004], ["Ge", 0.6304, 0.8683, 0.3919], ["Ge", 0.8786, 0.6248, 0.3956], ["Ge", 0.0025, 0.2545, 0.3536], ["Ge", 0.2537, 0.0055, 0.3537], ["Ge", 0.997, 0.7531, 0.3514], ["Ge", 0.2535, 0.5023, 0.3538], ["Ge", 0.5007, 0.2549, 0.3549], ["Ge", 0.7574, 0.0039, 0.3529], ["Ge", 0.497, 0.7515, 0.3505], ["Ge", 0.754, 0.4989, 0.3523], ["Ge", 0.125, 0.125, 0.3072], ["Ge", 0.375, 0.375, 0.3072], ["Ge", 0.125, 0.625, 0.3072], ["Ge", 0.375, 0.875, 0.3072], ["Ge", 0.625, 0.125, 0.3072], ["Ge", 0.875, 0.375, 0.3072], ["Ge", 0.625, 0.625, 0.3072], ["Ge", 0.875, 0.875, 0.3072], ["Ge", 0.0, 0.0, 0.2633], ["Ge", 0.25, 0.25, 0.2633], ["Ge", 0.0, 0.5, 0.2633], ["Ge", 0.25, 0.75, 0.2633], ["Ge", 0.5, 0.0, 0.2633], ["Ge", 0.75, 0.25, 0.2633], ["Ge", 0.5, 0.5, 0.2633], ["Ge", 0.75, 0.75, 0.2633], ["Ge", 0.125, 0.375, 0.2194], ["Ge", 0.375, 0.125, 0.2194], ["Ge", 0.125, 0.875, 0.2194], ["Ge", 0.375, 0.625, 0.2194], ["Ge", 0.625, 0.375, 0.2194], ["Ge", 0.875, 0.125, 0.2194], ["Ge", 0.625, 0.875, 0.2194], ["Ge", 0.875, 0.625, 0.2194], ["Ge", 0.0, 0.25, 0.1756], ["Ge", 0.25, 0.0, 0.1756], ["Ge", 0.0, 0.75, 0.1756], ["Ge", 0.25, 0.5, 0.1756], ["Ge", 0.5, 0.25, 0.1756], ["Ge", 0.75, 0.0, 0.1756], ["Ge", 0.5, 0.75, 0.1756], ["Ge", 0.75, 0.5, 0.1756], ["Ge", 0.125, 0.125, 0.1317], ["Ge", 0.375, 0.375, 0.1317], ["Ge", 0.125, 0.625, 0.1317], ["Ge", 0.375, 0.875, 0.1317], ["Ge", 0.625, 0.125, 0.1317], ["Ge", 0.875, 0.375, 0.1317], ["Ge", 0.625, 0.625, 0.1317], ["Ge", 0.875, 0.875, 0.1317], ["Ge", 0.0001, 0.0043, 0.0871], ["Ge", 0.2535, 0.2434, 0.0867], ["Ge", 0.0031, 0.4949, 0.0837], ["Ge", 0.2521, 0.7474, 0.088], ["Ge", 0.5131, 0.9925, 0.0889], ["Ge", 0.7504, 0.2527, 0.0836], ["Ge", 0.5123, 0.4911, 0.088], ["Ge", 0.7561, 0.7482, 0.0871], ["Ge", 0.1295, 0.3616, 0.0394], ["Ge", 0.3982, 0.1231, 0.0467], ["Ge", 0.1433, 0.8914, 0.0455], ["Ge", 0.3786, 0.6111, 0.0494], ["Ge", 0.6434, 0.3924, 0.0351], ["Ge", 0.86, 0.1078, 0.0399], ["Ge", 0.6477, 0.8843, 0.0421], ["Ge", 0.886, 0.6359, 0.0395], ["Ge", 0.9988, 0.2228, 0.9968], ["Ge", 0.3096, 0.9744, 0.9997], ["Ge", 0.017, 0.779, 0.0002], ["Ge", 0.2837, 0.4708, 0.0009], ["Ge", 0.4945, 0.2669, 1.0], ["Ge", 0.777, 0.977, 0.9813], ["Ge", 0.5037, 0.7488, 0.0124], ["Ge", 0.7337, 0.5786, 0.9868], ["Si", 0.9777, 0.5377, 0.8193], ["Sc", 0.1216, 0.5204, 0.6904], ["O", 0.6262, 0.6673, 0.585], ["O", 0.8172, 0.0103, 0.7944], ["O", 0.2421, 0.7268, 0.8107], ["O", 0.1057, 0.5614, 0.8413], ["N", 0.9398, 0.3696, 0.5622], ["Sc", 0.8469, 0.7066, 0.8919], ["O", 0.7954, 0.2701, 0.498], ["O", 0.57, 0.855, 0.6792], ["O", 0.2554, 0.844, 0.486], ["O", 0.3515, 0.126, 0.8718], ["Sc", 0.6554, 0.2576, 0.6432], ["O", 0.2534, 0.5687, 0.9613], ["O", 0.2932, 0.0389, 0.5491], ["Sc", 0.454, 0.4947, 0.8565], ["Sc", 0.8806, 0.863, 0.7607], ["N", 0.5087, 0.8332, 0.832], ["O", 0.0733, 0.1464, 0.798], ["Sc", 0.793, 0.3516, 0.7267], ["Sc", 0.3468, 0.3873, 0.5305], ["Sc", 0.2031, 0.7939, 0.6279], ["O", 0.2415, 0.8421, 0.8929], ["O", 0.378, 0.3363, 0.7277], ["O", 0.5133, 0.3841, 0.5556], ["Sc", 0.3988, 0.9078, 0.6924], ["Sc", 0.8463, 0.8733, 0.5193], ["O", 0.1259, 0.2983, 0.7186], ["O", 0.6276, 0.1171, 0.6811], ["O", 0.1093, 0.0073, 0.8727], ["O", 0.7494, 0.4794, 0.5338], ["Sc", 0.3542, 0.2263, 0.9313], ["Sc", 0.0936, 0.2735, 0.5472], ["Sc", 0.3899, 0.0654, 0.6011], ["N", 0.3672, 0.3497, 0.9794], ["Si", 0.2422, 0.6043, 0.8354], ["O", 0.9548, 0.4932, 0.485], ["O", 0.8513, 0.0484, 0.6314], ["Si", 0.1164, 0.0236, 0.7765], ["O", 0.814, 0.708, 0.7202], ["Sc", 0.6127, 0.7982, 0.7415], ["O", 0.8093, 0.8142, 0.4673], ["Si", 0.4006, 0.2343, 0.8431], ["O", 0.0702, 0.9619, 0.6437], ["N", 0.1377, 0.6471, 0.4689], ["Sc", 0.133, 0.8518, 0.8408], ["O", 0.0731, 0.4221, 0.6405], ["Si", 0.5787, 0.2601, 0.5648], ["N", 0.8979, 0.2123, 0.7381], ["O", 0.5143, 0.2088, 0.8145], ["O", 0.845, 0.5839, 0.6169], ["O", 0.5975, 0.6587, 0.9797], ["O", 0.5553, 0.6464, 0.772], ["O", 0.8064, 0.6105, 0.9402], ["Si", 0.0954, 0.9299, 0.6936], ["Sc", 0.2147, 0.6851, 0.5294], ["O", 0.9414, 0.5335, 0.7028], ["O", 0.7477, 0.2495, 0.8202], ["O", 0.7885, 0.7951, 0.6312], ["Sc", 0.9048, 0.4146, 0.6249], ["Si", 0.8743, 0.5947, 0.7419], ["O", 0.6983, 0.8071, 0.88], ["O", 0.3685, 0.8992, 0.6264], ["O", 0.9943, 0.9559, 0.4983], ["Sc", 0.6804, 0.5963, 0.808], ["O", 0.2175, 0.5307, 0.741], ["O", 0.9899, 0.8076, 0.8816], ["O", 0.5184, 0.3524, 0.6688], ["O", 0.381, 0.8317, 0.9852], ["O", 0.5189, 0.9652, 0.5656], ["O", 0.6446, 0.2701, 0.7511], ["O", 0.0337, 0.1123, 0.9512], ["Si", 0.9879, 0.0745, 0.6267], ["O", 0.9691, 0.6278, 0.778], ["O", 0.5187, 0.1912, 0.6039], ["Sc", 0.6797, 0.9232, 0.8254], ["Sc", 0.4247, 0.9501, 0.7883], ["Sc", 0.9337, 0.5539, 0.5401], ["O", 0.5253, 0.9684, 0.4879], ["Sc", 0.9201, 0.2357, 0.8126], ["O", 0.2187, 0.3039, 0.497], ["O", 0.5902, 0.4285, 0.816], ["O", 0.3027, 0.5399, 0.5477], ["N", 0.2244, 0.3282, 0.5825], ["Sc", 0.2923, 0.7129, 0.9334], ["O", 0.1784, 0.2516, 0.9091], ["O", 0.0896, 0.5971, 0.5639], ["O", 0.8389, 0.7211, 0.5536], ["O", 0.4685, 0.7879, 0.9125], ["O", 0.9925, 0.8378, 0.7058], ["O", 0.5126, 0.1822, 0.9544], ["O", 0.9189, 0.8813, 0.9715], ["Sc", 0.7141, 0.955, 0.6608], ["Si", 0.5976, 0.0281, 0.5288], ["O", 0.5999, 0.9658, 0.7688], ["O", 0.5788, 0.6193, 0.8642], ["O", 0.156, 0.8319, 0.5673], ["Si", 0.8014, 0.3432, 0.5421], ["O", 0.302, 0.037, 0.9489], ["O", 0.9777, 0.402, 0.8046], ["O", 0.4037, 0.7494, 0.5447], ["Sc", 0.3861, 0.9043, 0.5211], ["O", 0.2417, 0.9924, 0.7992], ["Sc", 0.2383, 0.3703, 0.7641], ["O", 0.4621, 0.4699, 0.4867], ["O", 0.3155, 0.6007, 0.8788], ["O", 0.0392, 0.9068, 0.7886], ["Sc", 0.1296, 0.9807, 0.5401], ["O", 0.4046, 0.0461, 0.7298], ["O", 0.1217, 0.7772, 0.9583], ["O", 0.2204, 0.8632, 0.6897], ["O", 0.0452, 0.1047, 0.5805], ["O", 0.4416, 0.5604, 0.7052], ["O", 0.1207, 0.1191, 0.4686], ["N", 0.7184, 0.2831, 0.5807], ["O", 0.2903, 0.4358, 0.6607], ["O", 0.0927, 0.6665, 0.6543], ["O", 0.9882, 0.2192, 0.8723], ["O", 0.3181, 0.6672, 0.6188], ["Sc", 0.4541, 0.1846, 0.6999], ["Si", 0.7652, 0.6924, 0.5963], ["Sc", 0.2104, 0.5145, 0.6007], ["Sc", 0.7312, 0.0873, 0.7482], ["O", 0.8635, 0.5819, 0.8462], ["O", 0.791, 0.3485, 0.6664], ["Sc", 0.063, 0.9209, 0.9241], ["Si", 0.4126, 0.4315, 0.6893], ["O", 0.5625, 0.1674, 0.5265], ["O", 0.7802, 0.9443, 0.7158], ["O", 0.4264, 0.333, 0.8787], ["Si", 0.6253, 0.2956, 0.8015], ["Sc", 0.5894, 0.5483, 0.5277], ["O", 0.3298, 0.153, 0.6539], ["Sc", 0.4616, 0.7557, 0.6011], ["Si", 0.0392, 0.2299, 0.9189], ["O", 0.651, 0.123, 0.4499], ["O", 0.4206, 0.8099, 0.7437], ["Si", 0.0284, 0.1899, 0.7136], ["O", 0.9735, 0.318, 0.9518], ["O", 0.7454, 0.7762, 0.792], ["N", 0.621, 0.6326, 0.4688], ["Si", 0.5598, 0.7598, 0.8754], ["N", 0.0953, 0.0522, 0.7245], ["O", 0.2861, 0.2679, 0.8152], ["O", 0.0295, 0.1828, 0.6594], ["Sc", 0.168, 0.1551, 0.8525], ["Sc", 0.383, 0.9487, 0.8969], ["O", 0.3322, 0.5139, 0.8088], ["Sc", 0.2034, 0.2805, 0.6435], ["O", 0.777, 0.5063, 0.7608], ["Sc", 0.9208, 0.7079, 0.6669], ["Sc", 0.3802, 0.6379, 0.7564], ["N", 0.5053, 0.9598, 0.8485], ["O", 0.7316, 0.9937, 0.5326]]}, "structure_after_r2scan": {"lattice_angstrom": [[11.361, 0.0, 0.0], [0.0, 11.361, 0.0], [0.0, 0.0, 32.357]], "sites_fractional": [["Ge", 0.0134, 0.0202, 0.4445], ["Ge", 0.2124, 0.237, 0.4391], ["Ge", 0.0373, 0.5281, 0.4431], ["Ge", 0.2176, 0.7454, 0.4362], ["Ge", 0.5334, 0.0187, 0.4326], ["Ge", 0.7364, 0.2423, 0.4429], ["Ge", 0.5129, 0.5374, 0.4377], ["Ge", 0.7201, 0.7205, 0.4361], ["Ge", 0.1208, 0.3817, 0.394], ["Ge", 0.3705, 0.1285, 0.3998], ["Ge", 0.1125, 0.8836, 0.3946], ["Ge", 0.3682, 0.6375, 0.3953], ["Ge", 0.6208, 0.3835, 0.3987], ["Ge", 0.875, 0.1317, 0.3992], ["Ge", 0.6274, 0.8668, 0.3913], ["Ge", 0.8759, 0.6169, 0.3986], ["Ge", 0.9984, 0.2509, 0.3514], ["Ge", 0.2504, 0.0016, 0.3525], ["Ge", 0.9928, 0.7481, 0.3521], ["Ge", 0.2531, 0.5018, 0.3511], ["Ge", 0.4989, 0.2521, 0.3535], ["Ge", 0.7544, 0.0021, 0.352], ["Ge", 0.4958, 0.7504, 0.3492], ["Ge", 0.7525, 0.4966, 0.3522], ["Ge", 0.125, 0.125, 0.3072], ["Ge", 0.375, 0.375, 0.3072], ["Ge", 0.125, 0.625, 0.3072], ["Ge", 0.375, 0.875, 0.3072], ["Ge", 0.625, 0.125, 0.3072], ["Ge", 0.875, 0.375, 0.3072], ["Ge", 0.625, 0.625, 0.3072], ["Ge", 0.875, 0.875, 0.3072], ["Ge", 0.0, 0.0, 0.2633], ["Ge", 0.25, 0.25, 0.2633], ["Ge", 0.0, 0.5, 0.2633], ["Ge", 0.25, 0.75, 0.2633], ["Ge", 0.5, 0.0, 0.2633], ["Ge", 0.75, 0.25, 0.2633], ["Ge", 0.5, 0.5, 0.2633], ["Ge", 0.75, 0.75, 0.2633], ["Ge", 0.125, 0.375, 0.2194], ["Ge", 0.375, 0.125, 0.2194], ["Ge", 0.125, 0.875, 0.2194], ["Ge", 0.375, 0.625, 0.2194], ["Ge", 0.625, 0.375, 0.2194], ["Ge", 0.875, 0.125, 0.2194], ["Ge", 0.625, 0.875, 0.2194], ["Ge", 0.875, 0.625, 0.2194], ["Ge", 0.0, 0.25, 0.1756], ["Ge", 0.25, 0.0, 0.1756], ["Ge", 0.0, 0.75, 0.1756], ["Ge", 0.25, 0.5, 0.1756], ["Ge", 0.5, 0.25, 0.1756], ["Ge", 0.75, 0.0, 0.1756], ["Ge", 0.5, 0.75, 0.1756], ["Ge", 0.75, 0.5, 0.1756], ["Ge", 0.125, 0.125, 0.1317], ["Ge", 0.375, 0.375, 0.1317], ["Ge", 0.125, 0.625, 0.1317], ["Ge", 0.375, 0.875, 0.1317], ["Ge", 0.625, 0.125, 0.1317], ["Ge", 0.875, 0.375, 0.1317], ["Ge", 0.625, 0.625, 0.1317], ["Ge", 0.875, 0.875, 0.1317], ["Ge", 0.9987, 0.0052, 0.0874], ["Ge", 0.2502, 0.2443, 0.0868], ["Ge", 0.9993, 0.4938, 0.0842], ["Ge", 0.2501, 0.7475, 0.0884], ["Ge", 0.5098, 0.9947, 0.089], ["Ge", 0.7471, 0.2545, 0.0837], ["Ge", 0.5077, 0.4935, 0.0872], ["Ge", 0.7527, 0.7498, 0.0874], ["Ge", 0.1208, 0.3579, 0.0395], ["Ge", 0.3907, 0.1214, 0.0465], ["Ge", 0.1371, 0.8878, 0.0458], ["Ge", 0.3697, 0.6096, 0.0478], ["Ge", 0.6313, 0.3873, 0.0334], ["Ge", 0.8513, 0.1038, 0.0417], ["Ge", 0.64, 0.8829, 0.0426], ["Ge", 0.8767, 0.6308, 0.0399], ["Ge", 0.9844, 0.2189, 0.9969], ["Ge", 0.2988, 0.9725, 0.0003], ["Ge", 0.0048, 0.7763, 0.0029], ["Ge", 0.2719, 0.4643, 0.0011], ["Ge", 0.4802, 0.2611, 0.9978], ["Ge", 0.7677, 0.9757, 0.9836], ["Ge", 0.4938, 0.7496, 0.0119], ["Ge", 0.7195, 0.5732, 0.9885], ["Si", 0.9434, 0.5318, 0.8165], ["Sc", 0.0906, 0.5014, 0.6859], ["O", 0.6076, 0.6594, 0.5811], ["O", 0.7744, 0.9882, 0.7923], ["O", 0.2094, 0.7248, 0.8102], ["O", 0.0692, 0.5633, 0.8386], ["N", 0.9197, 0.3699, 0.5601], ["Sc", 0.8169, 0.6921, 0.8915], ["O", 0.7885, 0.2645, 0.4951], ["O", 0.5359, 0.8301, 0.6728], ["O", 0.2594, 0.8289, 0.4817], ["O", 0.3211, 0.1096, 0.8712], ["Sc", 0.6291, 0.2338, 0.6408], ["O", 0.2333, 0.5586, 0.9611], ["O", 0.2757, 0.0344, 0.5481], ["Sc", 0.4149, 0.4789, 0.8532], ["Sc", 0.8454, 0.8424, 0.7597], ["N", 0.474, 0.8081, 0.829], ["O", 0.0369, 0.1344, 0.7982], ["Sc", 0.7499, 0.3302, 0.7255], ["Sc", 0.3371, 0.3911, 0.526], ["Sc", 0.1732, 0.7836, 0.6251], ["O", 0.2101, 0.8374, 0.8931], ["O", 0.3389, 0.3191, 0.7237], ["O", 0.502, 0.3845, 0.5517], ["Sc", 0.365, 0.8901, 0.6894], ["Sc", 0.8404, 0.8747, 0.5185], ["O", 0.0842, 0.2854, 0.7209], ["O", 0.5852, 0.0934, 0.6769], ["O", 0.0727, 0.9984, 0.8728], ["O", 0.7381, 0.4754, 0.5266], ["Sc", 0.3298, 0.2172, 0.9312], ["Sc", 0.0699, 0.3172, 0.5262], ["Sc", 0.3728, 0.0575, 0.5994], ["N", 0.3521, 0.3433, 0.9781], ["Si", 0.2079, 0.5994, 0.8326], ["O", 0.9919, 0.4543, 0.4895], ["O", 0.8045, 0.0498, 0.6309], ["Si", 0.0766, 0.0105, 0.7766], ["O", 0.7745, 0.6888, 0.7157], ["Sc", 0.5807, 0.7763, 0.7371], ["O", 0.8081, 0.811, 0.4675], ["Si", 0.3697, 0.2163, 0.8422], ["O", 0.0128, 0.9417, 0.6455], ["N", 0.1331, 0.6389, 0.4662], ["Sc", 0.0967, 0.8423, 0.8416], ["O", 0.0416, 0.404, 0.6363], ["Si", 0.5646, 0.26, 0.5614], ["N", 0.8591, 0.1962, 0.738], ["O", 0.4871, 0.1871, 0.8158], ["O", 0.823, 0.573, 0.6121], ["O", 0.5887, 0.66, 0.9796], ["O", 0.5243, 0.6244, 0.7664], ["O", 0.7884, 0.5979, 0.9406], ["Si", 0.0568, 0.9137, 0.6937], ["Sc", 0.2036, 0.686, 0.5271], ["O", 0.913, 0.5236, 0.6992], ["O", 0.7172, 0.2514, 0.8177], ["O", 0.7659, 0.7848, 0.6285], ["Sc", 0.8699, 0.3976, 0.622], ["Si", 0.8389, 0.5782, 0.7378], ["O", 0.6632, 0.7859, 0.8779], ["O", 0.3419, 0.8901, 0.6239], ["O", 0.9878, 0.9643, 0.4967], ["Sc", 0.6452, 0.5789, 0.8049], ["O", 0.1887, 0.5134, 0.7358], ["O", 0.9591, 0.7959, 0.8834], ["O", 0.4882, 0.3283, 0.6673], ["O", 0.3743, 0.8358, 0.9839], ["O", 0.5053, 0.9669, 0.564], ["O", 0.603, 0.2437, 0.7496], ["O", 0.0128, 0.1084, 0.9511], ["Si", 0.9447, 0.0625, 0.6282], ["O", 0.9299, 0.6182, 0.7745], ["O", 0.4975, 0.1904, 0.5986], ["Sc", 0.6383, 0.9013, 0.8225], ["Sc", 0.3826, 0.9223, 0.7856], ["Sc", 0.9188, 0.5496, 0.5387], ["O", 0.5124, 0.9661, 0.4864], ["Sc", 0.8891, 0.2324, 0.8116], ["O", 0.2255, 0.3188, 0.4855], ["O", 0.5453, 0.4117, 0.8109], ["O", 0.2891, 0.5409, 0.546], ["N", 0.1937, 0.3299, 0.5715], ["Sc", 0.2627, 0.6994, 0.9312], ["O", 0.1532, 0.2436, 0.9074], ["O", 0.0725, 0.5973, 0.5606], ["O", 0.8218, 0.7168, 0.5509], ["O", 0.4347, 0.7669, 0.9101], ["O", 0.9641, 0.8136, 0.7085], ["O", 0.4913, 0.1739, 0.9524], ["O", 0.9056, 0.8785, 0.9749], ["Sc", 0.6791, 0.9362, 0.6579], ["Si", 0.585, 0.0262, 0.5269], ["O", 0.5596, 0.9419, 0.765], ["O", 0.5437, 0.5983, 0.8609], ["O", 0.1339, 0.8313, 0.5649], ["Si", 0.7852, 0.34, 0.5388], ["O", 0.28, 0.0331, 0.9496], ["O", 0.9511, 0.3956, 0.8027], ["O", 0.3834, 0.7508, 0.547], ["Sc", 0.3717, 0.9018, 0.5204], ["O", 0.2031, 0.9796, 0.7983], ["Sc", 0.2018, 0.3551, 0.7618], ["O", 0.453, 0.4762, 0.4838], ["O", 0.2792, 0.5896, 0.8762], ["O", 0.9983, 0.8954, 0.7901], ["Sc", 0.1074, 0.9895, 0.5442], ["O", 0.3668, 0.0261, 0.7269], ["O", 0.1024, 0.7692, 0.9591], ["O", 0.185, 0.8559, 0.6855], ["O", 0.0121, 0.0869, 0.5844], ["O", 0.41, 0.5392, 0.699], ["O", 0.1096, 0.1357, 0.4649], ["N", 0.7031, 0.2847, 0.5787], ["O", 0.2593, 0.4138, 0.6545], ["O", 0.0642, 0.6525, 0.6507], ["O", 0.9592, 0.2153, 0.8724], ["O", 0.2916, 0.6588, 0.6185], ["Sc", 0.4161, 0.1675, 0.6977], ["Si", 0.7457, 0.6844, 0.5926], ["Sc", 0.1888, 0.5079, 0.5965], ["Sc", 0.6903, 0.0628, 0.7462], ["O", 0.829, 0.5717, 0.8437], ["O", 0.7564, 0.3328, 0.6654], ["Sc", 0.0382, 0.9115, 0.9252], ["Si", 0.3788, 0.409, 0.6846], ["O", 0.555, 0.1669, 0.523], ["O", 0.7437, 0.9223, 0.7134], ["O", 0.3945, 0.3185, 0.8767], ["Si", 0.5889, 0.279, 0.7995], ["Sc", 0.5787, 0.5494, 0.5243], ["O", 0.2986, 0.146, 0.6478], ["Sc", 0.4385, 0.7444, 0.6039], ["Si", 0.0141, 0.226, 0.9186], ["O", 0.6477, 0.1137, 0.4479], ["O", 0.3859, 0.7861, 0.739], ["Si", 0.9911, 0.1761, 0.7135], ["O", 0.9543, 0.315, 0.9526], ["O", 0.7071, 0.7546, 0.7886], ["N", 0.614, 0.6357, 0.4665], ["Si", 0.5251, 0.7382, 0.8729], ["N", 0.055, 0.0361, 0.7246], ["O", 0.2581, 0.2516, 0.8131], ["O", 0.9917, 0.1691, 0.6601], ["Sc", 0.136, 0.1435, 0.852], ["Sc", 0.3547, 0.9365, 0.8978], ["O", 0.2929, 0.5058, 0.8057], ["Sc", 0.1655, 0.2656, 0.6303], ["O", 0.7452, 0.4874, 0.7576], ["Sc", 0.8947, 0.6956, 0.665], ["Sc", 0.3505, 0.6136, 0.7505], ["N", 0.4621, 0.9329, 0.8447], ["O", 0.7183, 0.9879, 0.5309]]}, "definitions": "The barrier for holes is the channel's valence edge less the insulator's, and that for electrons is the insulator's conduction edge less the channel's. By our own rule, the glass's valence edge passes over one filled level for every 20 anions, which in oxides usually puts it 0.2 to 0.7 eV under the highest, and with nitrogen can put it further. Its conduction edge passes over up to as many empty levels that are spread over fewer than ten atoms.", "run_times": ["r²SCAN and HSE06 on the channel's crystal in our DFT code (8 atoms): 44 s on 16 vCPUs (Intel Xeon).", "melt, quench and vibrations of the glass with PET-MAD, 6 runs (113 atoms): 1,718 to 2,060 s each on 4 vCPUs (AMD EPYC).", "r²SCAN relaxation of the glass in our DFT code, 6 runs (113 atoms): 241 to 870 s each on 16 vCPUs (Intel Xeon).", "levels of the glass in our DFT code, once with HSE06 and twice with dielectric-dependent PBE0, 6 runs (113 atoms): 326 to 711 s each on 16 vCPUs (AMD EPYC, Intel Xeon).", "melt and quench of the insulator on the channel with PET-MAD, 10 runs (242 atoms): 646 to 1,311 s each on 16 vCPUs (AMD EPYC, Intel Xeon).", "r²SCAN relaxation of the stack in our DFT code, 10 runs (242 atoms): 276 to 660 s each on 16 vCPUs (Intel Xeon)."]}